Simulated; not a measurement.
{"formula": "Nb3Ru", "space_group": "P4/mmm", "property": "electric field gradients and quadrupole couplings", "method": {"name": "r²SCAN", "program": "dft", "known_error": "In our tests on 74 crystals, 83 quadrupole couplings of various elements lay typically 10% from the measured ones, and within 25% four times in five, though small ones can be far off."}, "notes": ["The gradients are for atoms at rest. Vzz is the tensor's principal value of largest size. A coupling is the size of eQVzz/h, for the isotope's tabulated quadrupole moment Q (Stone, IAEA, INDC(NDS)-0833, 2021). A site's number counts its element's sites in the structure's order."], "caution": "Some of these results are doubtful; see the notes after them.", "structure": {"cell": {"a": 4.558, "c": 3.216}, "sites": [["Nb", "1a", 0, 0, 0], ["Nb", "2e", 0, 0.5, 0.5], ["Ru", "1c", 0.5, 0.5, 0]], "relaxed_in": "r²SCAN", "starting_structure": "a calculated one from the Open Quantum Materials Database"}, "values": {"sites": {"Nb1": {"Vzz_1e21_V_per_m2": -5.27, "asymmetry": 0.0, "Vzz_axis": "along c", "isotope": "93Nb", "quadrupole_coupling_size_MHz": 40.7, "highest_NQR_line_MHz": 6.79}, "Nb2": {"Vzz_1e21_V_per_m2": 2.71, "asymmetry": 0.04, "Vzz_axis": "at right angles to c", "isotope": "93Nb", "quadrupole_coupling_size_MHz": 21.0, "highest_NQR_line_MHz": 3.49}, "Ru": {"Vzz_1e21_V_per_m2": 8.23, "asymmetry": 0.0, "isotope": "101Ru", "quadrupole_coupling_size_MHz": 91.5, "highest_NQR_line_MHz": 27.5}}}, "ground_state": {"method": "r²SCAN", "program": "dft", "energy_above_hull_meV_per_atom": 0, "magnetic_order": "none"}, "notes_on_the_results": {"notes": ["By Löwdin's projections, Nb1's d orbitals hold 4.45 electrons, and dxy + dx²−y² − (dxz + dyz)/2 − dz² is 0.00, with z along the axis of Vzz; Nb2's d orbitals hold 4.22 electrons, and dxy + dx²−y² − (dxz + dyz)/2 − dz² is −0.22, with z along the axis of Vzz. These counts move charge from anions to cations, so they compare only between sites with like neighbours, and to about 0.03 electron. A positive imbalance makes Vzz more positive, but uneven p orbitals, which aren't counted, often outweigh it.", "At Ru, a coarser mesh of k-points may change the gradient by up to a quarter, or by 0.04 × 10²¹ V/m² where it is small."]}, "run_times": {"this_property": ["r²SCAN single point with electric field gradients (4 atoms, 14,904 k-points): 11 s on 16 vCPUs (AMD EPYC).", "r²SCAN single point with electric field gradients (4 atoms, 5,746 k-points): 13 s on 4 vCPUs (AMD EPYC).", "r²SCAN single point (4 atoms, 3,146 k-points): 18 s on 4 vCPUs (AMD EPYC).", "Together these used 5.0 vCPU-minutes."]}}